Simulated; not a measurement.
{"material": "In(101) on Sc-ended ScB₂(11−21) (aluminium diboride structure)", "family": "metal films on borides", "design": {"metal": "In(101)", "substrate": "ScB2(11-21):Sc"}, "interface": "In(101) on Sc-ended ScB₂(11−21) (aluminium diboride structure)", "metal_structure": "body-centred tetragonal", "model": "A clean film on a clean face, at 0 K. It is strained to a common cell with at least six of its atoms to a layer, and never to a smaller one or a multiple of that, even where the two lattices match, so it usually meets the face at many different sites. The work of adhesion is the work to part them, or twice the metal's surface energy if that is less. The contact angle follows from it by the Young–Dupré equation.", "method": "r²SCAN+rVV10 with PAW at 450 eV, in the DFT code. The learned potential PET-MAD searched for the face's reconstruction and the film's placing, and DFT relaxed the lowest that it found, with the ceramic's lower half held and the film's outer layers rigid. There is no dipole correction. Each material's crystal and surface energy, and an insulator's band edges, were calculated once beforehand, and aren't among this design's timed runs.", "check_against_measurements": {"summary": "The work of adhesion was compared with published wetting, mostly read at second hand (Samsonov 1973, Passerone 2006 and 2007, and others). Nearly all is of liquid drops, whose works were divided by 0.78, the median ratio of the liquids' measured tensions to the calculated surface energies. On 18 pairs, changes were 1.21 J/m² off, against 1.36 for predicting none. All 18 were calculated to wet fully, though 13 were measured at over 90°, perhaps on oxidised faces. Each value is then twice the metal's surface energy, whatever the substrate. With one disputed pair, Cu on TiB₂, the method is no better than predicting no change. The height is unchecked. Those pairs are all on TiB₂, ZrB₂ and HfB₂, so the other borides are unchecked, as are films of Sb, Bi and compounds.", "properties": {"work of adhesion": {"bar": "missed, with an error in a change of 1.21 J/m² where at most 0.45 was allowed, and 55% of signs right where 80% were needed", "least_change_taken_as_resolved": "1.3 J/m²"}}}, "warnings": ["This face's ending names its highest atoms, or an ionic crystal's highest cation, which needn't make up its whole outer plane."], "caution": "Some of these results are doubtful; see the notes after them.", "work_of_adhesion_J_per_m2": 1.03, "work_to_part_J_per_m2": 1.9, "work_to_part_before_sides_relax_J_per_m2": 2.17, "work_to_part_by_PET_MAD_J_per_m2": 1.59, "given_back_as_sides_relax_J_per_m2": {"film": 0.24, "ceramic": 0.04}, "contact_angle_degrees": 0, "metal_surface_energy_J_per_m2": 0.52, "ceramic_surface_energy_mean_of_both_faces_J_per_m2": 3.21, "first_layer_above_highest_ceramic_atom_angstrom": 1.92, "first_layer_to_nearest_ceramic_atom": {"In–B": {"least_angstrom": 2.42, "mean_angstrom": 3.17, "film_atoms": 9, "film_atoms_near_the_least": 5, "near_means_within_angstrom": 0.35}, "In–Sc": {"least_angstrom": 2.92, "mean_angstrom": 3.06, "film_atoms": 9, "film_atoms_near_the_least": 9, "near_means_within_angstrom": 0.35}}, "in_the_top_angstrom_of_a_cell_of_the_bare_face": "1 Sc and 2 B", "area_angstrom2": 83.8, "film_principal_strains": [0.0066, -0.0264], "angle_as_laid_between_film_shortest_in_plane_bond_and_face_shortest_repeat_degrees": 0.0, "k_mesh": [3, 3, 1], "crystals": ["ScB₂ is indexed in P6/mmm, with a = 3.139 Å, c = 3.518 Å, as DFT relaxed it. It started from the Crystallography Open Database's entry 1510831, which PET-MAD relaxed first."], "structure_relaxed_by_PET_MAD": {"cell_angstrom": [[-1.556, 8.885, 0.0], [-9.43, 0.0, 0.0], [0.0, 0.0, 29.05]], "elements": ["B", "B", "B", "B", "B", "B", "B", "B", "Sc", "Sc", "Sc", "Sc", "B", "B", "B", "B", "B", "B", "B", "B", "Sc", "Sc", "Sc", "Sc", "B", "B", "B", "B", "B", "B", "B", "B", "Sc", "Sc", "Sc", "Sc", "B", "B", "B", "B", "B", "B", "B", "B", "Sc", "Sc", "Sc", "Sc", "B", "B", "B", "B", "B", "B", "B", "B", "Sc", "Sc", "Sc", "Sc", "B", "B", "B", "B", "B", "B", "B", "B", "Sc", "Sc", "Sc", "Sc", "In", "In", "In", "In", "In", "In", "In", "In", "In", "In", "In", "In", "In", "In", "In", "In", "In", "In", "In", "In", "In", "In", "In", "In", "In", "In", "In", "In", "In", "In", "In", "In", "In", "In", "In", "In"], "positions_angstrom": [[-4.25, 4.597, 5.5], [-1.115, 0.154, 5.5], [-8.965, 4.597, 5.5], [-5.83, 0.154, 5.5], [-6.5, 7.785, 5.5], [-3.365, 3.343, 5.5], [-1.785, 7.785, 5.5], [-8.08, 3.343, 5.5], [-6.717, 5.244, 5.827], [-3.581, 0.801, 5.827], [-2.002, 5.244, 5.827], [-8.296, 0.801, 5.827], [-5.496, 7.199, 6.68], [-2.361, 2.756, 6.68], [-10.211, 7.199, 6.68], [-7.076, 2.756, 6.68], [-4.466, 5.739, 6.68], [-1.33, 1.297, 6.68], [-9.18, 5.739, 6.68], [-6.045, 1.297, 6.68], [-3.173, 7.745, 7.423], [-9.467, 3.302, 7.423], [-7.888, 7.745, 7.423], [-4.752, 3.302, 7.423], [-3.388, 5.36, 8.109], [-0.253, 0.918, 8.109], [-8.103, 5.36, 8.109], [-4.968, 0.918, 8.109], [-5.492, 8.341, 8.108], [-2.356, 3.898, 8.108], [-10.207, 8.341, 8.108], [-7.071, 3.898, 8.108], [-5.76, 5.918, 8.812], [-2.624, 1.475, 8.812], [-1.045, 5.918, 8.812], [-7.34, 1.475, 8.812], [-4.455, 7.94, 9.545], [-1.314, 3.502, 9.55], [-9.168, 7.944, 9.55], [-6.035, 3.498, 9.546], [-3.413, 6.469, 9.548], [-9.705, 2.031, 9.549], [-8.132, 6.472, 9.547], [-4.997, 2.027, 9.55], [-2.088, 8.508, 10.234], [-8.384, 4.07, 10.251], [-6.808, 8.515, 10.231], [-3.664, 4.064, 10.229], [-7.09, 6.093, 10.986], [-3.967, 1.634, 11.002], [-2.377, 6.075, 11.003], [-8.668, 1.649, 11.012], [-6.046, 4.604, 10.981], [-2.923, 0.166, 10.995], [-1.332, 4.609, 11.022], [-7.631, 0.163, 11.005], [-4.729, 6.648, 11.727], [-1.592, 2.207, 11.71], [-9.446, 6.637, 11.753], [-6.323, 2.202, 11.752], [-3.381, 8.641, 12.264], [-9.682, 4.193, 12.34], [-8.086, 8.643, 12.307], [-4.945, 4.21, 12.266], [-2.391, 7.25, 12.29], [-8.7, 2.81, 12.33], [-7.086, 7.271, 12.267], [-3.981, 2.801, 12.284], [-7.278, 4.862, 13.118], [-4.189, 0.344, 13.169], [-2.682, 4.765, 13.15], [-8.947, 0.346, 13.122], [-15.75, 9.526, 16.217], [-12.638, 7.555, 14.556], [-12.896, 10.775, 14.823], [-17.608, 7.64, 14.555], [-14.987, 6.15, 15.359], [-16.032, 12.056, 14.547], [-10.56, 8.933, 16.214], [-19.062, 5.028, 14.85], [-18.931, 11.457, 14.882], [-13.964, 8.318, 18.214], [-12.19, 4.532, 16.288], [-12.225, 10.942, 17.971], [-17.698, 7.819, 17.99], [-15.504, 5.488, 18.192], [-15.291, 11.799, 18.289], [-20.83, 6.703, 18.15], [-18.508, 4.702, 17.991], [-18.3, 10.996, 18.026], [-13.84, 10.714, 20.85], [-12.273, 7.753, 20.85], [-12.263, 13.676, 20.85], [-16.983, 10.714, 20.85], [-15.416, 7.753, 20.85], [-15.406, 13.676, 20.85], [-20.126, 10.714, 20.85], [-18.56, 7.753, 20.85], [-18.549, 13.676, 20.85], [-15.413, 9.536, 23.55], [-13.847, 6.574, 23.55], [-13.837, 12.497, 23.55], [-18.557, 9.536, 23.55], [-16.99, 6.574, 23.55], [-16.98, 12.497, 23.55], [-12.27, 9.536, 23.55], [-20.134, 6.574, 23.55], [-20.123, 12.497, 23.55]]}, "structure_relaxed_by_DFT": {"cell_angstrom": [[-1.556, 8.885, 0.0], [-9.43, 0.0, 0.0], [0.0, 0.0, 29.05]], "elements": ["B", "B", "B", "B", "B", "B", "B", "B", "Sc", "Sc", "Sc", "Sc", "B", "B", "B", "B", "B", "B", "B", "B", "Sc", "Sc", "Sc", "Sc", "B", "B", "B", "B", "B", "B", "B", "B", "Sc", "Sc", "Sc", "Sc", "B", "B", "B", "B", "B", "B", "B", "B", "Sc", "Sc", "Sc", "Sc", "B", "B", "B", "B", "B", "B", "B", "B", "Sc", "Sc", "Sc", "Sc", "B", "B", "B", "B", "B", "B", "B", "B", "Sc", "Sc", "Sc", "Sc", "In", "In", "In", "In", "In", "In", "In", "In", "In", "In", "In", "In", "In", "In", "In", "In", "In", "In", "In", "In", "In", "In", "In", "In", "In", "In", "In", "In", "In", "In", "In", "In", "In", "In", "In", "In"], "positions_angstrom": [[-4.25, 4.597, 5.5], [-1.115, 0.154, 5.5], [-8.965, 4.597, 5.5], [-5.83, 0.154, 5.5], [-6.5, 7.785, 5.5], [-3.365, 3.343, 5.5], [-1.785, 7.785, 5.5], [-8.08, 3.343, 5.5], [-6.717, 5.244, 5.827], [-3.581, 0.801, 5.827], [-2.002, 5.244, 5.827], [-8.296, 0.801, 5.827], [-5.496, 7.199, 6.68], [-2.361, 2.756, 6.68], [-10.211, 7.199, 6.68], [-7.076, 2.756, 6.68], [-4.466, 5.739, 6.68], [-1.33, 1.297, 6.68], [-9.18, 5.739, 6.68], [-6.045, 1.297, 6.68], [-3.173, 7.745, 7.423], [-9.467, 3.302, 7.423], [-7.888, 7.745, 7.423], [-4.752, 3.302, 7.423], [-3.388, 5.36, 8.109], [-0.253, 0.918, 8.109], [-8.103, 5.36, 8.109], [-4.968, 0.918, 8.109], [-5.492, 8.341, 8.108], [-2.356, 3.898, 8.108], [-10.207, 8.341, 8.108], [-7.071, 3.898, 8.108], [-5.76, 5.918, 8.812], [-2.624, 1.475, 8.812], [-1.045, 5.918, 8.812], [-7.34, 1.475, 8.812], [-4.459, 7.943, 9.532], [-1.316, 3.504, 9.54], [-9.173, 7.944, 9.539], [-6.038, 3.499, 9.531], [-3.413, 6.465, 9.534], [-9.707, 2.025, 9.541], [-8.132, 6.467, 9.533], [-5.0, 2.021, 9.537], [-2.08, 8.512, 10.249], [-8.377, 4.07, 10.258], [-6.802, 8.517, 10.242], [-3.658, 4.066, 10.239], [-7.072, 6.088, 10.966], [-3.944, 1.632, 10.98], [-2.364, 6.079, 10.989], [-8.65, 1.651, 11.004], [-6.04, 4.617, 10.962], [-2.92, 0.183, 10.976], [-1.319, 4.622, 11.006], [-7.625, 0.178, 10.995], [-4.715, 6.656, 11.724], [-1.577, 2.215, 11.704], [-9.431, 6.648, 11.751], [-6.303, 2.211, 11.746], [-3.379, 8.656, 12.25], [-9.67, 4.212, 12.33], [-8.072, 8.653, 12.292], [-4.934, 4.218, 12.248], [-2.383, 7.257, 12.274], [-8.681, 2.812, 12.328], [-7.072, 7.267, 12.243], [-3.962, 2.801, 12.265], [-7.224, 4.888, 13.113], [-4.15, 0.363, 13.168], [-2.666, 4.797, 13.146], [-8.913, 0.354, 13.131], [-15.685, 9.562, 16.186], [-12.551, 7.576, 14.561], [-12.863, 10.819, 14.795], [-17.554, 7.699, 14.56], [-14.936, 6.226, 15.273], [-15.987, 12.11, 14.555], [-10.553, 9.012, 16.241], [-19.03, 5.08, 14.798], [-18.892, 11.499, 14.86], [-13.932, 8.316, 18.16], [-12.137, 4.585, 16.261], [-12.222, 10.944, 17.966], [-17.681, 7.828, 17.907], [-15.478, 5.559, 18.128], [-15.248, 11.881, 18.242], [-20.743, 6.71, 18.138], [-18.443, 4.659, 17.94], [-18.196, 11.032, 17.924], [-13.857, 10.714, 20.771], [-12.291, 7.752, 20.771], [-12.28, 13.675, 20.771], [-17.0, 10.714, 20.771], [-15.434, 7.752, 20.771], [-15.424, 13.675, 20.771], [-20.144, 10.714, 20.771], [-18.577, 7.752, 20.771], [-18.567, 13.675, 20.771], [-15.431, 9.534, 23.47], [-13.864, 6.573, 23.47], [-13.854, 12.496, 23.47], [-18.574, 9.534, 23.47], [-17.008, 6.573, 23.47], [-16.997, 12.496, 23.47], [-12.288, 9.534, 23.47], [-20.151, 6.573, 23.47], [-20.141, 12.496, 23.47]]}, "work_of_adhesion_is_capped": "The calculated work to part is larger than the metal's own work of cohesion, so the work of adhesion is the latter. The work to part is the interface's, and a margin of under about 0.1 J/m² doesn't settle which would break first.", "notes_on_the_results": {"warnings": ["The first layer's atoms have moved sideways against one another by 1.0 Å in rms, so that layer has turned or rearranged under the rest of the film, and the results are for that structure. In PET-MAD this placing takes 1.59 J/m² to part, against a median of 1.57 for all 16.", "Relaxed from where they part, the two sides would give 1.96 J/m². The work to part is less, since a side lies lower when it's relaxed as it was first made.", "In every placing that PET-MAD tried, some atom left its layer, so this interface is not abrupt."]}, "run_times": ["search of a film's placings with PET-MAD (108 atoms): 233 s on 16 vCPUs (AMD EPYC).", "r²SCAN+rVV10 relaxation of a slab, 5 runs (36 to 108 atoms): 54 to 374 s each on 16 vCPUs (AMD EPYC)."]}